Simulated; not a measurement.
{"formula": "HfMn4Ni15", "space_group": "P4/mmm", "property": "orbital make-up of the electronic states", "method": {"name": "r²SCAN, with Löwdin's projections of the states", "program": "our DFT code", "known_error": "In our tests on 61 crystals, our DFT code and VASP agreed within 0.05 eV on a centre and 1 point on a share nine times in ten, but another choice of orbitals often changes a share by 10 to 60% of itself, and typically moves a centre by 0.1 eV, or by 0.3 for an early metal's d and 0.7 for a metal's p."}, "notes": ["Our DFT code projects the states on free atoms' orbitals, made orthogonal by Löwdin's method, and our own script averages over energy, so counts and shares are approximate.", "A shell's centre is the mean energy of the middle 80% of its filled states, over all its element's atoms, and its marks are the means around their 10% and 90% points. Its count includes its share of the bonds, so a formally empty shell has one too.", "Energies are from the Fermi level, and states are counted down to −12 eV, or −17 for Hf 5d. A shell may have gaps between its marks, so its centre is a mean and needn't be a level. Weight in a distant band can pull a mark far out, and the centre too.", "Densities of states are of both spins, and are converged to about 5%, except beside narrow peaks and in dips. Those at the Fermi level are averaged over about 0.1 eV, so beside a steep edge they take in its tail.", "The rest of the states lies in shells that aren't named, such as most elements' outer s, or in no orbital, as between the atoms. Most metals' empty p shells aren't projected on, so their neighbours' counts and shares take in part of that weight.", "These states are calculated without spin–orbit coupling, which would split Hf 5d.", "The remaining notes are on the crystal's structure and ground state.", "r²SCAN can give a metal moments that are too large, or that the real one lacks, and can choose the wrong order."], "caution": "The crystal's structure or ground state is in some doubt; see the notes after the results.", "structure": {"cell": {"a": 3.59, "c": 17.815}, "sites": [["Hf", "1a", 0, 0, 0], ["Mn", "2g", 0, 0, 0.2062], ["Mn", "2g", 0, 0, 0.4019], ["Ni", "1c", 0.5, 0.5, 0], ["Ni", "2e", 0, 0.5, 0.5], ["Ni", "2h", 0.5, 0.5, 0.2044], ["Ni", "2h", 0.5, 0.5, 0.4017], ["Ni", "4i", 0, 0.5, 0.1068], ["Ni", "4i", 0, 0.5, 0.3036]], "relaxed_in": "r²SCAN", "starting_structure": "a calculated one from the Alexandria database"}, "values": {"filled_shells": {"Hf 5d": {"electrons_per_atom": 3.3, "centre_eV": -3.31, "lower_mark_eV": -5.1, "upper_mark_eV": -1.1}, "Mn 3d": {"electrons_per_atom": 5.7, "centre_eV": -2.55, "lower_mark_eV": -4.6, "upper_mark_eV": -0.7}, "Ni 3d": {"electrons_per_atom": 8.8, "centre_eV": -2.1, "lower_mark_eV": -3.9, "upper_mark_eV": -0.8}}, "states_at_the_fermi_level_per_eV_per_atom": 0.41, "mean_states_per_eV_per_atom_in_ranges_from_the_fermi_level": {"−1.5 to 0 eV": 1.87, "−0.3 to 0 eV": 0.54, "0 to 0.3 eV": 0.48, "0 to 1.5 eV": 0.41}, "shares_at_the_fermi_level_percent": {"Ni 3d": 73, "Mn 3d": 8, "Hf 5d": 3, "the rest": 17}, "states_at_the_fermi_level_per_eV_per_atom_of_its_element": {"Hf 5d": 0.21, "Mn 3d": 0.16, "Ni 3d": 0.4}}, "ground_state": {"method": "r²SCAN", "program": "our DFT code", "energy_above_hull_meV_per_atom": 19, "magnetic_order": "ferromagnetic", "kind_of_order_is_decided_in_this_method": false}, "notes_on_the_results": {"notes": ["Within 1.5 eV of the Fermi level the density of states, per eV and atom and averaged over about 0.1 eV, is highest (2.71) at −1.25 eV. Within 1.5 eV of the Fermi level it is lowest (0.21) at +1.00 eV.", "The remaining notes are on the crystal's structure and ground state.", "The magnetic order is undecided, since the lowest states are too close to rank with confidence."]}, "run_times": {"this_property": ["Our DFT code, r²SCAN single point with density of states (20 atoms, 300 k-points, 1,296-point k-mesh for the density of states, spin-polarised): 3.5 min on 16 vCPUs (Intel Xeon)."]}}